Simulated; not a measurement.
{"formula": "BaZnP2O7", "space_group": "P-1", "property": "the electronic and static permittivities, Born charges and optical vibrations at Γ", "method": {"name": "the dielectric response, starting from the crystal as relaxed in r²SCAN+D4", "program": "our DFT code", "run_in": "r²SCAN+D4", "as_run": ["Our DFT code calculated the response to a field by perturbation theory in r²SCAN, and the vibrations at Γ from displacements in r²SCAN+D4, for the relaxed crystal."], "by_quantity": ["birefringence: r²SCAN, of the electrons alone, at long wavelengths; in size", "electronic permittivity: r²SCAN", "refractive index: r²SCAN, of the electrons alone, at long wavelengths"], "in_general": "Perturbation theory gives the electronic permittivity and, except in most magnets, the Born charges. Where it can't take the ground state's functional, another stands in. Harmonic vibrations give the ions' part. Against measurements, r²SCAN's electronic permittivity was typically 5% off (HSE06's 2%), at worst 31% high or 66% low, and the top frequency 3%. Across 120 crystals, r²SCAN's static permittivity was typically 4% off below 20, and 21% above. Our DFT code gives the electrons' response and force constants. A repeat uses VASP. Our own scripts take slopes where runs give only forces or Berry phases, impose symmetry and sum rules, find the modes, and apply Gonze and Lee's formulas."}, "notes": ["Our DFT code calculated the response to a field by perturbation theory in r²SCAN, and the vibrations at Γ from displacements in r²SCAN+D4, for the relaxed crystal."], "values": {"electronic_permittivity": "2.87 (in r²SCAN)", "static_permittivity": 8.7, "refractive_index": "1.693 (in r²SCAN)", "birefringence": "0.044 (in r²SCAN)", "lowest_optical_vibration_at_Γ_in_cm⁻¹": 55, "highest_vibration_at_Γ_without_the_longitudinal_shift_in_cm⁻¹": 1224, "highest_vibration_at_Γ_with_the_longitudinal_shift_in_cm⁻¹": 1265}, "structure": {"cell": {"a": 5.298, "b": 7.281, "c": 7.568, "alpha": 102.51, "beta": 92.29, "gamma": 94.13}, "sites": [["Ba", "2i", 0.2035, 0.2752, 0.4306], ["Zn", "2i", 0.2015, 0.1127, 0.8946], ["P", "2i", 0.2959, 0.7692, 0.2872], ["P", "2i", 0.2942, 0.686, 0.9008], ["O", "2i", 0.0649, 0.886, 0.2986], ["O", "2i", 0.1091, 0.8427, 0.9064], ["O", "2i", 0.2164, 0.5162, 0.7554], ["O", "2i", 0.2702, 0.6252, 0.0922], ["O", "2i", 0.2943, 0.6525, 0.4293], ["O", "2i", 0.4325, 0.2317, 0.1028], ["O", "2i", 0.4583, 0.1057, 0.7025]], "relaxed_in": "r²SCAN+D4", "starting_structure": "a measured one from the Crystallography Open Database"}, "notes_on_the_results": {"notes": ["Electronic permittivity ε∞, with the ions held: principal values of 2.78, 2.89 and 2.93, with a mean of 2.87. Well below the gap and above the vibrations, the mean gives a refractive index of 1.693, and the birefringence is 0.044.", "Born charges in e, as means over directions, with their range over an element's sites: Ba +2.80, Zn +2.27, P +3.42 to +3.47, O −1.80 to −1.63.", "Static permittivity, with the ions free and the cell held: principal values of 6.85, 8.75 and 10.4, with a mean of 8.67. Of the 5.81 that the ions add to the mean, 0.93 comes from the vibration at 71 cm⁻¹ (kinetic energy 47% Ba, 26% O and 19% Zn), 0.84 from that at 145 cm⁻¹ (50% O, 22% Ba, 15% P and 13% Zn) and 0.70 from that at 121 cm⁻¹ (63% O, 19% Zn and 14% P). The polar vibrations' mean frequency, weighted by what each adds and taken over inverse squares, is 124 cm⁻¹.", "Optical vibrations at Γ, without the longitudinal shift, run from 55 to 1224 cm⁻¹, and number 63. The lowest one's kinetic energy is 44% Ba, 24% Zn and 23% O, and the highest one's 57% O and 43% P. With the field that a long polar wave brings, the highest frequency in any direction is 1265 cm⁻¹."]}, "run_times": {"this_calculation": ["Our DFT code, r²SCAN+D4 finite-difference Γ-point phonons with their ground state (22 atoms, 36 k-points): 6.7 min on 16 vCPUs (AMD EPYC).", "Our DFT code, r²SCAN DFPT permittivity and Born charges with their ground state (22 atoms, 36 k-points, further k-points of its own for the field's response): 15 s on 16 vCPUs (AMD EPYC).", "Together these used 1.8 vCPU-hours."]}}